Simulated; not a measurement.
{"formula": "SnAs", "space_group": "I4mm", "property": "Mössbauer parameters", "of": {"nucleus": "119Sn"}, "method": {"name": "r²SCAN+rVV10", "program": "dft", "known_error": "In our tests its isomer shifts missed 27 measured ones by 0.12 mm/s on average, and its splittings were typically a quarter off, and too large for tin(II)."}, "notes": ["The parameters are for atoms at rest. Velocities are for the γ ray of 23.87 keV. The splitting has the sign of eQVzz, for the excited level's tabulated quadrupole moment Q of −132 mb (Stone, IAEA, INDC(NDS)-0833, 2021).", "The isomer shift is against CaSnO₃ or SnO₂, from the density at the nucleus by a straight line that is fitted to the measured shifts of 27 sites. How well it ranks similar crystals hasn't been tested.", "Spin–orbit coupling is left out, which can move the gradients at and beside Sn. In our tests it moved some heavy elements' by next to nothing, and Bi's in Bi₂Se₃ by over half."], "values": {"sites": {"Sn": {"isomer_shift_mm_per_s": 2.46, "quadrupole_splitting_mm_per_s": 0.3, "Vzz_1e21_V_per_m2": -3.62, "asymmetry": 0, "Vzz_axis": "along c (towards a neighbouring As)"}}}, "structure": {"cell": {"a": 3.956, "c": 6.274}, "sites": [["Sn", "2a", 0, 0, 0], ["As", "2a", 0, 0, 0.4295]], "relaxed_in": "r²SCAN+rVV10", "starting_structure": "a calculated one from the Alexandria database"}, "ground_state": {"method": "r²SCAN+rVV10", "program": "dft", "energy_above_hull_meV_per_atom": 0, "magnetic_order": "none"}, "notes_on_the_results": {"notes": ["By Löwdin's projections, Sn's valence shell holds 1.54 s and 2.15 p electrons, of which the p orbital along the axis of Vzz holds 0.74 electrons, and the two across it 0.71 each on average. These counts move charge from anions to cations, so they compare only between sites with like neighbours, and to about 0.03 electron. In our tests an imbalance of under 0.2 electron followed the gradient poorly. In a few test crystals an s electron was worth about +3.6 mm/s of shift, and a p electron −0.4."]}, "run_times": {"this_property": ["r²SCAN+rVV10 single point with electric field gradients (2 atoms, 28×28×28 k-mesh): 11 s on 16 vCPUs (AMD EPYC).", "r²SCAN+rVV10 single point with electric field gradients (2 atoms, 8,192 k-points): 20 s on 4 vCPUs (AMD EPYC).", "r²SCAN+rVV10 single point (2 atoms, 17×17×17 k-mesh): 18 s on 4 vCPUs (AMD EPYC).", "Together these used 5.5 vCPU-minutes."]}}